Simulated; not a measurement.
{"formula": "TiO", "space_group": "P1", "property": "orbital make-up of the electronic states", "method": {"name": "r²SCAN+U (U = 1.4 eV on Ti), with Löwdin's projections of the states", "program": "our DFT code", "known_error": "In our tests on eleven compounds of Cr to Ni, VASP's U, which acts on other orbitals than our DFT code's, gave the d states 1 to 9 points more of the valence edge, in one made the lowest empty state another band's, and moved the d states' centre up by up to 0.4 eV and the anion's p down by up to 0.6 in the five where those were compared, while another choice of orbitals often changes a share by 10 to 60% of itself."}, "notes": ["Our DFT code projects the states on free atoms' orbitals, made orthogonal by Löwdin's method, and our own script averages over energy, so counts and shares are approximate.", "A shell's centre is the mean energy of the middle 80% of its filled states, over all its element's atoms, and its marks are the means around their 10% and 90% points. Its count includes its share of the bonds, so a formally empty shell has one too.", "What a shell has below the lowest energy that is counted, as in the 2s bands of N, O and F, is left out, so its count can be short.", "Energies are from the valence-band top, and states are counted down to −12 eV. A shell may have gaps between its marks, so its centre is a mean and needn't be a level. Weight in a distant band can pull a mark far out, and the centre too.", "The U lowers the filled states of the shell that it acts on and raises the empty ones, so these figures depend on its size.", "The shares of the highest filled and the lowest empty state are means over any states that are degenerate with them. Those within 0.3 eV can differ, since a flatter band nearby can outweigh that state.", "The rest of the states lies in shells that aren't named, such as most elements' outer s, or in no orbital, as between the atoms. Most metals' empty p shells aren't projected on, so their neighbours' counts and shares take in part of that weight.", "The remaining notes are on the crystal's structure and ground state.", "r²SCAN+U can choose the wrong magnetic order, or give one to a crystal that really has none.", "A U can give moments to a compound with one d electron that really has none, as it does the metal SrVO₃, and VO₂, whose ions really pair."], "caution": "The crystal's structure or ground state is in some doubt; see the notes after the results.", "values": {"filled_shells": {"Ti 3d": {"electrons_per_atom": 2.5, "centre_eV": -2.67, "lower_mark_eV": -7.2, "upper_mark_eV": -0.4}, "O 2p": {"electrons_per_atom": 5.0, "centre_eV": -6.38, "lower_mark_eV": -7.7, "upper_mark_eV": -5.0}}, "shares_within_0.3_eV_of_the_valence_band_top_percent": {"Ti 3d": 88, "O 2p": 10, "the rest": 2}, "shares_within_0.3_eV_of_the_conduction_band_bottom_percent": {"Ti 3d": 90, "O 2p": 8, "the rest": 2}, "shares_of_the_highest_filled_state_percent": {"Ti 3d": 89, "O 2p": 9, "the rest": 1}, "shares_of_the_lowest_empty_state_percent": {"Ti 3d": 90, "O 2p": 7, "the rest": 2}, "other_spins_edge_below_the_valence_band_top_eV": 0.33, "other_spins_edge_above_the_conduction_band_bottom_eV": 0.23, "top_and_bottom_have_opposite_spins": true}, "structure": {"cell": {"a": 5.268, "b": 5.218, "c": 5.952, "alpha": 105.46, "beta": 89.62, "gamma": 100.75}, "sites": [["Ti", "1a", 0, 0, 0], ["Ti", "1a", 0.0043, 0.0068, 0.4846], ["Ti", "1a", 0.2346, 0.4862, 0.3704], ["Ti", "1a", 0.2799, 0.499, 0.8458], ["Ti", "1a", 0.5284, 0.9892, 0.2334], ["Ti", "1a", 0.7524, 0.4692, 0.5949], ["Ti", "1a", 0.7574, 0.4552, 0.1136], ["O", "1a", 0.1092, 0.7327, 0.6772], ["O", "1a", 0.1284, 0.7385, 0.1728], ["O", "1a", 0.3738, 0.2486, 0.0588], ["O", "1a", 0.3863, 0.2311, 0.532], ["O", "1a", 0.6422, 0.7254, 0.4094], ["O", "1a", 0.6471, 0.7285, 0.9294], ["O", "1a", 0.9021, 0.2484, 0.8015]], "relaxed_in": "r²SCAN+U (U = 1.4 eV on Ti)", "starting_structure": "a calculated one from the Open Quantum Materials Database"}, "ground_state": {"method": "r²SCAN+U", "program": "our DFT code", "energy_above_hull_meV_per_atom": 49, "magnetic_order": "ferrimagnetic"}, "notes_on_the_results": {"notes": ["The remaining notes are on the crystal's structure and ground state.", "Another structure of this formula, one from the Materials Project in space group P-62m, lies 36 meV per atom below the crystal.", "The lowest calculated mixture of competing phases rests on the fitted energy of Ti, with which that metal's compounds are usually off by 0.1 eV for each of its atoms, and seldom by over 0.3. Alloys and other metal-rich compounds of Ti are left out in r²SCAN+U, and one of them might lower the mixture.", "The electrons with a U may settle in several states, and this is the lowest that a search found in this cell."]}, "run_times": {"this_property": ["Our DFT code, r²SCAN+U single point with density of states (14 atoms, 180 k-points, 1,210-point k-mesh for the density of states, spin-polarised): 2.5 min on 16 vCPUs (AMD EPYC)."]}}